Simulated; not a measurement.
{"formula": "PbHgNpBr6", "space_group": "P-31c", "property": "refractive index and optical absorption", "method": {"name": "r²SCAN+rVV10 by independent particles, moved to HSE06's gap, without excitons, local fields, phonons or spin–orbit coupling", "program": "dft", "known_error": "We have no test on magnets, and in our tests on 54 other crystals with direct gaps over 1.2 eV, it missed the refractive index measured below the gap by 3% on average."}, "notes": ["Spin–orbit coupling, which is left out, splits a partly filled f shell, and may change the gap and this spectrum markedly.", "The onsets share the error of HSE06's gap. We have no test on such magnets, and in our tests on four magnetic dioxides of actinides HSE06 missed the measured gap by 0.3 eV on average.", "The remaining notes are on the crystal's structure and ground state.", "A partly filled 5f shell has several states in r²SCAN, and a calculation can end in one that is up to 0.1 eV per atom above the lowest, with another gap and another ranking of the magnetic orders.", "The ground state's moments on neptunium are the spins alone, without the orbital moments that spin–orbit coupling brings. The real moments on neptunium, and their order, may be quite different, or they may vanish.", "r²SCAN puts the filled 5f levels of neptunium too high and the empty ones too low, so the real gap may be much wider than r²SCAN's, as it was by 1.5 to 2 eV in our tests of three dioxides.", "r²SCAN+rVV10 can choose the wrong magnetic order, or give one to a crystal that really has none."], "caution": "The crystal's structure or ground state is in some doubt; see the notes after the results.", "values": {"refractive_index_at_long_wavelengths": 2.21, "electronic_permittivity": 4.87, "refractive_index_at_589_nm": 2.04, "refractive_index_at_589_nm_by_polarisation": {"across c": 2.08, "along c": 1.96}, "birefringence_at_long_wavelengths": 0.027, "birefringence_at_589_nm": 0.119, "abbe_number": null, "onset_of_direct_absorption_at_1_per_μm_eV": 1.19, "onset_above_band_gap_eV": 0.06, "onset_of_direct_absorption_at_10_per_μm_eV": 1.32, "direct_absorption_at_589_nm_per_μm": 0.2, "efficiency_of_an_ideal_solar_cell_0.5_μm_thick_by_direct_absorption_percent": 19.5}, "structure": {"cell": {"a": 7.612, "c": 14.004}, "sites": [["Pb", "2c", "1/3", "2/3", 0.25], ["Hg", "2b", 0, 0, 0], ["Np", "2d", "2/3", "1/3", 0.25], ["Br", "12i", 0.0243, 0.3849, 0.6339]], "relaxed_in": "r²SCAN+rVV10", "starting_structure": "a calculated one from the Alexandria database"}, "ground_state": {"method": "r²SCAN+rVV10", "program": "dft", "energy_above_hull_meV_per_atom": 154, "magnetic_order": "antiferromagnetic", "kind_of_order_is_decided_in_this_method": false}, "notes_on_the_results": {"notes": ["Every transition is moved up by 0.59 eV, which makes the least direct gap 1.17 eV, as in HSE06. The band gap in HSE06 is 1.13 eV, and without phonons nothing is absorbed between the two.", "The transition across r²SCAN+rVV10's least direct gap, at A, is weak: its Kane energy 2|p|²/m is 0.05 eV, as a mean over polarisations (0.07 across c and 0.00 along c). That is summed over the 2 transitions within about 0.03 eV of the lowest. The first transition at that point whose mean Kane energy is 1 eV or more lies 2.57 eV higher.", "The polarisations' onsets lie close together: their spread, from where one reaches 1 per μm to where all do, is 0.05 eV.", "Up to 8 eV, the mean ε₂, smoothed by 0.1 eV, has 5 peaks, of which the lowest in energy and the most prominent are 5.0 at 1.4 eV, 1.0 at 2.5 eV, 3.8 at 4.9 eV and 6.1 at 5.8 eV.", "Light of 589 nm lies above the direct gap, so the index there is the real part of a complex one, which we haven't tested and which can change fast with the wavelength. The mean index doesn't rise from 656 nm to 486, where it is 1.94 and 1.84, so it has no Abbe number.", "Sunlight (AM1.5G) offers 43.4 mA/cm² above the band gap of 1.13 eV, of which a film 500 nm thick on a mirror, with no reflection at its front, absorbs 25.8. With only the radiative loss of a perfect absorber with that gap, a film's efficiency would be 19.5%. That is as uncertain as the absorption near the edge.", "The shift exceeds the gap that it corrects, so the strength of the absorption near the edge is uncertain. Where that absorption is strong, the index is uncertain too, even at long wavelengths. In a magnet one shift for all transitions is crude, and those within an ion's own shell, which colour many such crystals, are missing. With Pb and Np, spin–orbit coupling could lower the edge by anything from almost nothing to about 1.2 eV, and no value from this spectrum is corrected for that. If p, d or f levels of Pb, Hg and Np form a band edge, spin–orbit coupling mixes them, which can brighten a weak or forbidden transition, though not one that parity forbids. r²SCAN+rVV10 misplaces the f levels of Np, so the transitions from or to them are unreliable.", "The remaining notes are on the crystal's structure and ground state.", "The crystal's relaxation moved far from the starting structure.", "The crystal's strongest bonds, judged by their lengths, formed layers before its relaxation, and now form a three-dimensional network.", "The magnetic order is undecided, since the lowest states are too close to rank with confidence. The spins lie 7.6 Å or more apart and hardly couple, so they would be paramagnetic at all but the lowest temperatures.", "The gap depends on the order: in r²SCAN+rVV10 and on the same k-points, another state, with a net moment of 3.0 μB per formula unit, has a gap that is 0.06 eV narrower."]}, "run_times": {"this_property": ["HSE06 single point with band energies (18 atoms, 12 k-points, bands at 4 k-points, spin-polarised): 15 min on 16 vCPUs (Intel Xeon).", "PBEsol+U single point, 2 runs (18 atoms, 4 k-points, spin-polarised): 25 to 39 s each on 4 vCPUs (Intel Xeon).", "PBEsol+U search for the lowest filling of the orbitals (18 atoms, 4 k-points, spin-polarised, light settings): 14 min on 4 vCPUs (Intel Xeon).", "HSE06 single point with band energies, with its SCF unconverged, 2 runs (18 atoms, 12 k-points, bands at 4 k-points, spin-polarised): 2.3 to 5.1 min each on 32 vCPUs (Intel Xeon).", "r²SCAN+rVV10 single point with independent-particle optics, 2 runs (18 atoms, 75 k-points, spin-polarised): 2.2 min (1 k-point for the optics, 56 empty bands) and 22 min (142 empty bands, k·p interpolation between the k-points) on 16 vCPUs (Intel Xeon).", "Together these used 16 vCPU-hours."]}}